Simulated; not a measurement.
{"material": "amorphous Ta₅₅Zr₃₁Ti₁₄ oxide", "family": "optical oxide films and glasses", "design": {"base": "Ta", "second": "Zr", "second_percent": 31, "third": "Ti", "third_percent": 14, "fourth": null, "fourth_percent": 0}, "nominal_atomic_percent": {"O": 69.47, "Ta": 16.79, "Ti": 4.27, "Zr": 9.47}, "method": "One cell of this glass, which learned potentials quenched from the melt and DFT then relaxed. One cell's values scatter about the glass's. Springs kept the hot anions from pairing. So fast a quench leaves more disorder than a real glass has, and the composition may really crystallise or unmix. VASP then calculated the cells in r²SCAN+rVV10 at one k-point, without spin. A cell counts as relaxed if no force is over 0.15 eV/Å. A learned potential proposes how the ions follow a strain or a field, and directions in which it slides are pinned. That can leave one cell's modulus a fifth too high. The moduli are Voigt's averages, an upper bound. Neighbours are counted within 1.32 times the cation's usual distance to its three nearest anions, and their means are over the cations. The mean bond length averages each kind of bond's median. The formation energy is from the elements' crystals and molecules, whose runs had their own cutoff and k-meshes, with no correction. The electrons' responses are plain r²SCAN's. The spectrum is of independent electrons on a finer mesh, with the empty bands raised by HSE06's shift. Tauc's line is fitted where α is 30,000 to 200,000 per cm, and no gap is given where it ends well below the cells' lowest transitions. The index is at 633 nm, from ε∞ in a finite field, with that spectrum's dispersion.", "check_against_measurements": {"summary": "Against measurements on dense films and bulk glasses of oxides and oxynitrides, this method's mean error, and its root-mean-square error in a change, were: density 1% low and 5% (45 cases); Young's modulus 18% low and 21% (29 cases); index 1% high and 3% (34 cases); dielectric constant κ 3% low and 37% (76 cases); Tauc gap 13% low and 23% (31 cases, and 1 with no value). Over amorphous materials of all sorts, they were 1% high and 2% for 50 bond lengths, and 1% high and 13% for 53 coordination numbers. No formation energy or thermal conductivity was compared.", "properties": {"density": {"bar": "met", "least_change_taken_as_resolved": "12%"}, "Young's modulus": {"bar": "missed, with an error in a change of 21% (23% among films), against a bar of 11% and 64% for predicting no change", "least_change_taken_as_resolved": "26%"}, "refractive index": {"bar": "missed, with an error in a change of 4.1% among films, against a bar of 3.5% and 19% for predicting no change", "least_change_taken_as_resolved": "7%"}, "dielectric constant κ": {"bar": "missed, with an error in a change of 37% (45% among films), against a bar of 15% and 90% for predicting no change", "least_change_taken_as_resolved": "57%"}, "Tauc gap": {"bar": "missed, with an error in a change of 23%, against a bar of 9% and 39% for predicting no change", "least_change_taken_as_resolved": "26%"}, "mean bond length": {"bar": "missed, with an error in a change of 2.7% among films, against a bar of 2% and 22% for predicting no change", "least_change_taken_as_resolved": "4%"}, "mean coordination number": {"bar": "missed, with an error in a change of 13% (15% among films), against a bar of 10% and 69% for predicting no change", "least_change_taken_as_resolved": "17%"}}}, "known_limit": "In the comparison with measurements, five of nine films with much La or Zr had a calculated κ of 1.6 to 1.8 times the measured one, though two of LaLuO₃ had a third too little. So a rise in κ that comes from adding either may not be real.", "atoms_in_the_cell": {"O": 68, "Ta": 16, "Ti": 4, "Zr": 10}, "density_g_per_cm3": 6.221, "youngs_modulus_gpa": 85.267, "mean_coordination": 5.633, "mean_bond_length_angstrom": 2.005, "formation_energy_ev_per_atom": -3.242, "static_dielectric_constant": 18.205, "refractive_index": 2.102, "tauc_gap_ev": 4.839, "bulk_modulus_gpa": 58.15, "shear_modulus_gpa": 33.954, "electronic_dielectric_constant": 4.244, "hse06_gap_between_levels_at_gamma_ev": 4.877, "failures": [], "structure_from_the_learned_potential": {"cubic_cell_side_angstrom": 11.136, "positions_angstrom": {"O": [[8.057, 4.82, 3.114], [5.857, 4.193, 9.172], [3.727, 1.434, 2.191], [3.652, 7.976, 5.19], [0.444, 2.425, 7.568], [0.696, 0.218, 9.726], [5.661, 3.988, 6.224], [5.248, 3.301, 3.5], [7.474, 2.901, 4.906], [10.277, 2.928, 9.598], [10.997, 5.402, 3.309], [2.672, 0.1, 8.17], [9.935, 1.996, 5.684], [4.771, 2.067, 7.65], [3.777, 8.513, 2.273], [5.387, 5.802, 3.409], [0.725, 8.889, 7.69], [9.316, 2.582, 3.008], [8.105, 5.832, 8.932], [4.055, 2.028, 10.173], [9.668, 7.292, 5.457], [0.278, 0.447, 1.583], [1.788, 1.877, 0.106], [7.781, 0.6, 5.907], [2.987, 4.997, 5.659], [10.04, 9.163, 1.794], [6.439, 7.545, 8.383], [7.444, 8.997, 5.784], [1.109, 1.379, 3.841], [3.743, 8.567, 8.011], [5.521, 10.457, 7.327], [2.77, 2.238, 6.112], [3.69, 6.172, 0.898], [10.437, 5.14, 7.505], [1.48, 9.556, 3.476], [7.277, 10.235, 0.883], [9.114, 8.445, 7.791], [4.632, 8.08, 10.502], [9.69, 10.946, 3.852], [4.918, 4.0, 1.003], [4.743, 10.519, 3.52], [5.198, 10.718, 9.966], [5.151, 1.258, 5.316], [9.857, 0.017, 7.794], [11.049, 3.164, 1.374], [10.285, 7.215, 9.59], [1.132, 6.875, 5.598], [0.763, 3.851, 5.135], [6.717, 1.878, 11.099], [3.171, 10.572, 5.489], [2.48, 3.908, 2.843], [2.671, 6.308, 3.241], [2.747, 9.869, 0.075], [9.738, 5.586, 0.884], [7.53, 0.99, 8.446], [7.379, 9.596, 9.278], [1.316, 7.534, 0.543], [7.03, 0.981, 3.09], [9.094, 0.54, 10.669], [7.978, 3.451, 7.494], [0.831, 0.134, 6.142], [7.817, 7.991, 3.112], [8.111, 7.761, 0.1], [1.512, 6.303, 8.054], [0.808, 5.046, 10.476], [4.487, 5.766, 7.536], [7.113, 5.977, 5.612], [2.724, 3.86, 8.399]], "Ta": [[5.245, 9.014, 9.002], [8.636, 1.355, 4.205], [9.845, 4.379, 2.311], [0.611, 10.682, 7.869], [3.297, 9.312, 3.982], [4.039, 0.378, 6.79], [5.201, 1.223, 3.409], [7.27, 0.15, 10.456], [8.327, 7.605, 9.355], [6.602, 4.525, 4.283], [5.401, 3.119, 10.605], [3.763, 3.729, 6.91], [0.777, 2.031, 5.592], [1.48, 5.489, 4.406], [3.148, 8.054, 0.621], [3.989, 5.082, 2.372]], "Ti": [[11.061, 10.323, 2.789], [8.274, 8.81, 1.588], [8.024, 7.568, 4.913], [11.1, 6.449, 11.05]], "Zr": [[2.808, 0.423, 10.241], [10.785, 7.076, 7.208], [10.833, 1.568, 11.023], [6.644, 2.13, 6.754], [0.732, 4.34, 8.605], [7.974, 10.21, 7.283], [1.828, 2.139, 2.142], [9.5, 2.185, 7.876], [6.547, 5.436, 7.68], [3.03, 6.988, 6.922]]}}, "structure_relaxed_by_dft": {"cubic_cell_side_angstrom": 11.073, "positions_angstrom": {"O": [[8.113, 4.866, 3.244], [5.684, 4.079, 8.923], [3.746, 1.469, 2.109], [3.698, 7.924, 5.2], [0.444, 2.495, 7.496], [0.688, 0.201, 9.693], [5.619, 3.976, 6.159], [5.229, 3.322, 3.434], [7.426, 2.853, 4.871], [10.209, 2.9, 9.541], [11.051, 5.545, 3.13], [2.645, 0.086, 8.136], [9.896, 1.947, 5.642], [4.723, 2.026, 7.628], [3.836, 8.422, 2.232], [5.438, 5.814, 3.396], [0.746, 8.782, 7.641], [9.264, 2.571, 2.963], [7.954, 5.754, 8.991], [4.058, 2.057, 10.277], [9.62, 7.288, 5.353], [0.282, 0.438, 1.603], [1.771, 1.857, 0.11], [7.732, 0.583, 5.869], [2.868, 4.887, 5.736], [9.983, 9.084, 1.743], [6.391, 7.528, 8.278], [7.367, 8.946, 5.71], [1.224, 1.28, 3.843], [3.663, 8.545, 7.974], [5.472, 10.406, 7.261], [2.748, 2.231, 6.141], [3.551, 6.066, 0.875], [10.322, 5.105, 7.445], [1.485, 9.401, 3.426], [7.177, 10.219, 0.891], [9.032, 8.353, 7.723], [4.617, 8.013, 10.429], [9.648, 10.833, 3.831], [5.16, 4.17, 0.96], [4.712, 10.46, 3.461], [5.141, 10.691, 9.899], [5.091, 1.271, 5.264], [9.788, 11.055, 7.756], [11.057, 3.165, 1.408], [10.19, 7.16, 9.555], [1.124, 6.824, 5.556], [0.668, 3.774, 4.879], [6.774, 1.944, 10.984], [3.118, 10.506, 5.401], [2.526, 3.906, 2.848], [2.814, 6.286, 3.324], [2.737, 9.809, 0.104], [9.564, 5.472, 0.856], [7.475, 0.979, 8.396], [7.325, 9.537, 9.235], [1.261, 7.527, 0.571], [7.016, 0.949, 3.052], [9.069, 0.478, 10.601], [7.934, 3.429, 7.432], [0.807, 0.128, 6.139], [7.706, 7.973, 3.064], [8.024, 7.735, 0.121], [1.464, 6.241, 8.039], [0.758, 5.054, 10.486], [4.419, 5.747, 7.5], [7.094, 5.963, 5.631], [2.684, 3.817, 8.497]], "Ta": [[5.191, 8.986, 8.932], [8.61, 1.336, 4.172], [9.832, 4.392, 2.336], [0.603, 10.579, 7.855], [3.306, 9.207, 3.938], [3.965, 0.381, 6.719], [5.185, 1.219, 3.355], [7.237, 0.177, 10.381], [8.252, 7.548, 9.327], [6.58, 4.513, 4.304], [5.429, 3.166, 10.523], [3.764, 3.751, 7.026], [0.829, 2.02, 5.554], [1.514, 5.438, 4.34], [3.129, 7.962, 0.608], [4.054, 5.03, 2.365]], "Ti": [[11.008, 10.207, 2.762], [8.193, 8.814, 1.579], [7.962, 7.528, 4.845], [10.971, 6.439, 11.062]], "Zr": [[2.839, 0.413, 10.209], [10.688, 7.024, 7.124], [10.773, 1.556, 10.98], [6.586, 2.104, 6.719], [0.689, 4.339, 8.608], [7.907, 10.125, 7.224], [1.816, 2.134, 2.144], [9.447, 2.167, 7.792], [6.499, 5.449, 7.617], [2.946, 6.976, 6.889]]}}, "run_times": ["melt and quench on the learned potential PET-MAD-S 1.6 (with VASP's single points, to correct its pressure), 6 runs (98 to 102 atoms): 5,520 to 7,602 s each on 4 vCPUs (AMD EPYC).", "r²SCAN+rVV10 relaxation in VASP, 6 runs (98 to 102 atoms): 397 to 1,323 s each on 16 vCPUs (AMD EPYC, Intel Xeon).", "r²SCAN response to a field in VASP, 4 runs (98 to 102 atoms): 1,607 to 2,631 s each on 16 vCPUs (AMD EPYC).", "r²SCAN+rVV10 force constants in VASP, 4 runs (98 to 102 atoms): 712 to 966 s each on 16 vCPUs (AMD EPYC, Intel Xeon).", "r²SCAN+rVV10 elastic constants in VASP, 5 runs (98 to 102 atoms): 1,263 to 1,555 s each on 16 vCPUs (AMD EPYC, Intel Xeon).", "HSE06 levels in VASP, 4 runs (98 to 102 atoms): 168 to 308 s each on 16 vCPUs (AMD EPYC, Intel Xeon).", "r²SCAN optical spectrum in VASP, 4 runs (98 to 102 atoms): 685 to 1,333 s each on 16 vCPUs (AMD EPYC, Intel Xeon).", "r²SCAN+rVV10 elastic constants in VASP, with no result: 1,110 s on 16 vCPUs (AMD EPYC)."]}